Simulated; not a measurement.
{"formula": "Ba2TmCu3O7", "space_group": "Pmmm", "property": "orbital make-up of the electronic states", "method": {"name": "r²SCAN, with Löwdin's projections of the states", "program": "our DFT code", "known_error": "In our tests on 61 crystals, our DFT code and VASP agreed within 0.05 eV on a centre and 1 point on a share nine times in ten, but another choice of orbitals often changes a share by 10 to 60% of itself, and typically moves a centre by 0.1 eV, or by 0.3 for an early metal's d and 0.7 for a metal's p."}, "notes": ["Our DFT code projects the states on free atoms' orbitals, made orthogonal by Löwdin's method, and our own script averages over energy, so counts and shares are approximate.", "A shell's centre is the mean energy of the middle 80% of its filled states, over all its element's atoms, and its marks are the means around their 10% and 90% points. Its count includes its share of the bonds, so a formally empty shell has one too.", "What a shell has below the lowest energy that is counted, as in the 2s bands of N, O and F, is left out, so its count can be short.", "Energies are from the Fermi level, and states are counted down to −12 eV, or −17 for Ba 5p. A shell may have gaps between its marks, so its centre is a mean and needn't be a level. Weight in a distant band can pull a mark far out, and the centre too.", "Densities of states are of both spins, and are converged to about 5%, except beside narrow peaks and in dips. Those at the Fermi level are averaged over about 0.1 eV, so beside a steep edge they take in its tail.", "The rest of the states lies in shells that aren't named, such as most elements' outer s, or in no orbital, as between the atoms. Most metals' empty p shells aren't projected on, so their neighbours' counts and shares take in part of that weight.", "The empty d shell of Ba is projected on for the shares, and not for the counts.", "The d shells of Ba and Tm are wide enough to take in part of the neighbours' states, so their weight in the filled states and at the Fermi level can be too high.", "These states are calculated without spin–orbit coupling, which would split Ba 5p.", "The remaining notes are on the crystal's structure and ground state.", "Tm is calculated as trivalent, with its 4f electrons held in the core, so their moment and levels are left out. Its PAW file is pslibrary's, regenerated with an added f projector that was set by agreement with VASP.", "Without a U, r²SCAN can turn an insulating oxide or halide with moments into a metal.", "r²SCAN can give a metal moments that are too large, or that the real one lacks, and can choose the wrong order."], "structure": {"cell": {"a": 3.798, "b": 3.854, "c": 11.609}, "sites": [["Ba", "2q", 0, 0, 0.3169], ["Tm", "1a", 0, 0, 0], ["Cu", "1h", 0.5, 0.5, 0.5], ["Cu", "2t", 0.5, 0.5, 0.1425], ["O", "1d", 0.5, 0, 0.5], ["O", "2r", 0, 0.5, 0.1187], ["O", "2s", 0.5, 0, 0.1193], ["O", "2t", 0.5, 0.5, 0.3405]], "relaxed_in": "r²SCAN", "starting_structure": "a calculated one from the Materials Project"}, "values": {"filled_shells": {"Ba 5p": {"electrons_per_atom": 5.9, "centre_eV": -10.91, "lower_mark_eV": -11.3, "upper_mark_eV": -9.4}, "Tm 5d": {"electrons_per_atom": 1.2, "centre_eV": -3.85, "lower_mark_eV": -6.1, "upper_mark_eV": -1.6}, "Cu 3d": {"electrons_per_atom": 9.2, "centre_eV": -2.82, "lower_mark_eV": -5.0, "upper_mark_eV": -1.0}, "O 2p": {"electrons_per_atom": 5.1, "centre_eV": -2.78, "lower_mark_eV": -5.5, "upper_mark_eV": -0.7}}, "states_at_the_fermi_level_per_eV_per_atom": 0.19, "mean_states_per_eV_per_atom_in_ranges_from_the_fermi_level": {"−1.5 to 0 eV": 0.9, "−0.3 to 0 eV": 0.34, "0 to 0.3 eV": 0.14, "0 to 1.5 eV": 0.13}, "shares_at_the_fermi_level_percent": {"O 2p": 52, "Cu 3d": 39, "Ba 5d": 1, "the rest": 8}, "states_at_the_fermi_level_per_eV_per_atom_of_its_element": {"Ba 5d": 0.015, "Tm 5d": 0.009, "Cu 3d": 0.32, "O 2p": 0.18}}, "ground_state": {"method": "r²SCAN", "program": "our DFT code", "energy_above_hull_meV_per_atom": 14, "magnetic_order_without_4f_moments": "antiferromagnetic"}, "notes_on_the_results": {"notes": ["Within 1.5 eV of the Fermi level the density of states, per eV and atom and averaged over about 0.1 eV, is highest (1.28) at −0.95 eV. It stays above half of that from −2.83 to −0.33 eV, which reaches beyond those 1.5 eV. Within 1.5 eV of the Fermi level it is lowest (0.077) at +0.40 eV."]}, "run_times": {"this_property": ["Our DFT code, r²SCAN single point with density of states, 2 runs (26 atoms, 7×7×7 k-mesh, 13×13×13 k-mesh for the density of states, spin-polarised): 9.7 to 13 min each on 16 vCPUs (AMD EPYC).", "Of these, the runs added for the analysis of the shells (methods run: r²SCAN) used 3.5 vCPU-hours.", "Of these, the runs added for the analysis of the Fermi level (methods run: r²SCAN) used 2.6 vCPU-hours.", "A calculation may also rest on runs that weren't added for it."]}}